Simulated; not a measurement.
{"material": "amorphous Hf₆₈Nb₁₇Si₁₅ oxide", "nominal_atomic_percent": {"Hf": 22.04, "Nb": 5.51, "O": 67.59, "Si": 4.86}, "how_its_cells_were_made": "The learned potential PET-MAD-S 1.6 cooled 6 melts of about 101 atoms (starting temperature 4100 to 4400 K) at 91 to 96 K/ps, with its pressure corrected to DFT's, to 45% of their starting temperature, and then to 300 K in a few ps. VASP, in r²SCAN+rVV10 without spin, then relaxed each glass's atoms and volume at 0 K. Springs kept the hot anions from pairing. So fast a quench leaves more disorder than a real glass has, and the composition may really crystallise or unmix.", "cell": "Number 3 of 6. One cell's values scatter about the glass's.", "atoms_in_the_cell": {"Hf": 23, "Nb": 4, "O": 66, "Si": 5}, "structure": {"method": "A learned potential's quench, last relaxed in r²SCAN+rVV10 by our DFT code.", "cubic_cell_side_angstrom": 10.811, "positions_angstrom": {"Hf": [[2.59, 8.6, 9.2], [7.9, 2.9, 6.02], [1.59, 9.83, 6.43], [6.42, 3.84, 3.04], [6.71, 6.47, 5.12], [9.71, 7.61, 5.9], [2.53, 1.62, 8.36], [2.29, 0.89, 3.69], [9.1, 5.98, 2.45], [10.47, 6.93, 9.98], [2.87, 4.09, 5.5], [7.5, 1.76, 0.1], [1.53, 5.16, 1.85], [4.31, 10.58, 1.45], [10.08, 0.79, 7.37], [4.78, 1.33, 5.88], [5.39, 10.46, 9.44], [4.45, 8.73, 5.98], [0.21, 4.44, 7.45], [5.57, 3.29, 8.42], [3.94, 6.51, 3.65], [5.58, 7.14, 8.68], [3.02, 5.22, 9.19]], "Nb": [[1.45, 8.54, 3.3], [0.35, 2.06, 10.67], [3.51, 2.82, 0.64], [7.79, 8.85, 0.25]], "O": [[7.46, 4.11, 7.69], [6.29, 2.13, 6.94], [1.01, 3.28, 9.03], [10.77, 6.33, 6.88], [2.33, 1.44, 10.3], [9.67, 2.8, 7.14], [4.6, 9.06, 8.12], [3.48, 2.3, 4.56], [10.44, 9.5, 6.8], [0.54, 0.5, 1.0], [3.73, 2.82, 6.92], [9.18, 2.98, 4.44], [5.42, 7.89, 4.35], [5.75, 5.73, 3.16], [1.08, 10.17, 4.43], [3.76, 3.23, 9.49], [9.61, 5.3, 8.91], [2.54, 8.22, 7.12], [1.4, 3.21, 1.09], [4.95, 1.23, 0.15], [1.46, 6.64, 9.28], [2.73, 9.88, 2.56], [8.58, 6.63, 4.26], [7.98, 8.73, 5.76], [5.7, 7.26, 6.72], [10.56, 0.87, 9.23], [4.49, 0.95, 8.18], [0.72, 3.92, 5.46], [2.35, 7.05, 2.27], [7.25, 0.46, 9.47], [7.67, 10.58, 3.89], [6.59, 3.21, 10.09], [3.0, 4.85, 0.43], [2.95, 8.06, 4.62], [0.11, 8.9, 1.99], [9.15, 10.17, 0.56], [5.13, 0.2, 3.28], [9.38, 2.51, 0.18], [0.21, 7.62, 4.37], [3.38, 10.62, 5.63], [8.35, 0.63, 6.23], [2.2, 4.83, 7.33], [4.83, 3.43, 1.81], [5.94, 10.32, 5.93], [2.62, 4.81, 3.5], [6.3, 9.95, 0.98], [8.11, 7.46, 1.43], [3.11, 1.43, 1.94], [7.1, 1.78, 2.11], [10.68, 4.64, 3.07], [7.16, 6.13, 9.34], [3.79, 9.6, 10.56], [1.11, 1.14, 6.72], [4.23, 5.51, 5.35], [4.85, 5.17, 8.29], [8.18, 6.37, 6.83], [7.96, 4.51, 2.06], [6.37, 2.04, 4.46], [6.49, 8.66, 9.65], [9.0, 8.16, 9.7], [2.14, 10.4, 8.34], [10.65, 6.12, 0.99], [0.77, 2.12, 3.6], [6.92, 4.43, 5.01], [3.87, 7.02, 9.69], [0.68, 8.9, 10.33]], "Si": [[7.52, 10.22, 5.49], [8.11, 5.5, 8.23], [10.7, 3.36, 4.13], [6.6, 0.83, 3.33], [10.77, 9.85, 0.68]]}}, "density": {"method": "The volume that VASP's r²SCAN+rVV10 gave after the learned potential's quench.", "known_error": "It was 4% from the measured density (root mean square) in 45 oxide glasses and dense films.", "g_per_cm3": 7.45}, "thermal_conductivity": {"method": "Calculated by the harmonic theory of Allen and Feldman, in r²SCAN+rVV10 without spin, by our plane-wave PAW DFT code. That relaxed the cell's atoms again at its volume, to 0.003 eV/Å, and found its force constants by perturbation theory, at 500 eV and Γ. They were interpolated to 4×4×4 wavevectors, with the long-ranged forces of the Born charges. A mode's diffusivity sums its couplings to the others by the heat flux, and we gave that sum's delta function a Gaussian's standard deviation of 1.2 meV, which is four spacings of the lower half of the modes. The modes have Bose–Einstein statistics, and the structure is frozen at every temperature. Anharmonicity, the long free paths of sound waves, any electrons' heat and a film's interfaces are left out.", "known_error": "It usually reads low, and it failed its check on films. For about 55 bulk oxide glasses at room temperature, it gave a median 0.8 of the measured value, and 0.65 to 1.1 for eight in ten. About a quarter of those were measured as diffusivities, which we multiplied by our own heat capacities. For 19 oxide and nitride films the median was 0.8 too, but that range was 0.5 to 1.6, and it predicted the changes between one laboratory's films no better than assuming none. In–Zn and In–Ga–Zn oxides read 0.45 to 0.75, and no oxide of Hf or Zr could be checked. Other temperatures are nearly unchecked, and the cold values can be much lower still, as Si₃N₄'s was at 100 K.", "at_300_k_w_per_m_k": 0.71, "along_x_y_and_z_at_300_k_w_per_m_k": [0.76, 0.712, 0.658], "by_temperature_w_per_m_k": {"100 K": 0.348, "150 K": 0.478, "200 K": 0.579, "250 K": 0.654, "300 K": 0.71, "400 K": 0.783, "500 K": 0.825, "600 K": 0.851}}, "dielectric_response": {"method": "Perturbation theory in r²SCAN+rVV10 by our DFT code, on a shifted 2×2×2 mesh, with the ions' part from the harmonic modes at Γ. One soft mode can dominate that part in a cell.", "known_error": "These weren't themselves checked against measurements. In 356 oxide cells both constants were a median 2% above those of a method in VASP, whose static constant erred by about 25% against measured oxides. That one was 1.6 to 1.8 times too high for five of nine films with much La or Zr, and only 0.4 to 0.6 of the four highest measured constants, those of Nb₂O₅, SrTa₂O₆, LaLuO₃ and a bismuth borate.", "electronic_dielectric_constant": 4.03, "static_dielectric_constant": 17.5, "mean_born_charges_e": {"Hf": 4.88, "Nb": 6.23, "O": -2.36, "Si": 3.67}}, "run_times": ["r²SCAN+rVV10 relaxation, perturbation theory with a field and Allen–Feldman sums in our DFT code (98 atoms): 799 s on 16 vCPUs (AMD EPYC)."]}